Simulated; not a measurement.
{"material": "amorphous SiO₂/largely crystalline HfO₂ with an oxide layer of Gd, at 10.9×10¹⁴ cations/cm²", "family": "thinner and thicker dipole layers between amorphous silica and largely crystalline hafnia", "design": {"dopant": "Gd", "codopant": null, "share": 50, "cations": 12}, "added_cations_1e14_per_cm2": {"Gd": 10.88}, "method": "Learned potentials made this structure. NEP89 quenched the two films, and PET-MAD relaxed them, and then, with every mass set to 25 u, melted the middle of the stack at 5000 K, held it at 3200 K for 4.5 ps, cooled it to 1400 K in 9 ps and then to 100 K, and relaxed it. r²SCAN in VASP at 420 eV (PAW, Γ point, dipole correction) then relaxed it for up to 12 steps, towards 0.12 eV/Å. Atoms tagged 0 stayed where the potentials put them, and those tagged 2 moved as one body. A threshold shift is the vacuum step of a blank, which is the same stack with a layer of HfO₂, less this stack's. The learned potential is poor for open 4f shells, so it melted Y in place of Gd, and only the DFT relaxation tells the two apart. There Gd is trivalent, with its 4f electrons held in the core, so their levels are left out of the gap. Our DFT code has no PAW file of Eu, Gd or Yb with 4f in the core, so VASP calculated these cells. The undoped ones are our DFT code's. The blank's layer has as many cations as this one. What HSE06 adds to the blank is taken from a blank with eight. No cell was tested for whether bonds still join the silica to the hafnia.", "check_against_measurements": "At this dose the method failed its check. With La, Al and Y, mean shifts from the blank were 0.37 V off, where predicting no shift gives 0.29, though the three came out in the measured order. From the stack with no layer, which wasn't the check's zero, they were 0.20 V off. The measured values were interpolated or scaled from other doses, and the other elements and quantities are unchecked at this one. Measured with Gd alone, in other stacks: about −0.35 V from a cap of unknown dose, though +0.11 V without the gate's silicon overlayer (Caraveo-Frescas et al., Applied Physics Letters, 2012).", "limits": "There is no silicon channel, gate metal or fixed charge, and the layer was put at the interface by hand. The potentials have no explicit long-range electrostatics. PET-MAD's energies favour large dipoles more than r²SCAN's do, so it probably exaggerates differences between layers. The slab's free faces can set its gap. The melt's height is fixed by an assumed volume for each oxide, which the added thickness mostly repeats.", "note": "This is one small glass. Its step scatters from glass to glass by 0.6 to 1.2 V, depending on the layer, so only the mean of many is a prediction. A state's shares are of its weight inside VASP's PAW spheres, and another division would give other shares.", "zero_of_the_shifts": "The blank only adds HfO₂ to HfO₂, which should shift nothing, yet its vacuum step lies 0.41 ± 0.05 V from that of the stack with no layer, for an unknown cause. So the zero of these shifts is unsure by about that much, and those from the blank were mostly more negative than the measured ones.", "threshold_shift_of_all_cells_V": {"mean": -0.701, "standard_error": 0.078, "cells": 128, "mean_from_the_stack_with_no_layer": -0.291}, "r2SCAN": {"vacuum_step_hafnia_less_silica_eV": -2.466, "slab_gap_eV": 3.475, "highest_filled_state_shares": {"O": 0.84, "Si": 0.01, "Hf": 0.0, "Gd": 0.15}, "lowest_empty_state_shares": {"O": 0.14, "Si": 0.0, "Hf": 0.86, "Gd": 0.0}, "threshold_shift_V": 1.368, "largest_force_left_eV_per_angstrom": 0.168, "dopants": {"Gd": {"effective_coordination_number": 5.22, "oxygen_bond_angstrom": 2.282, "share_of_its_oxygens_on_Si": 0.57, "share_of_its_oxygens_on_Hf": 0.35}}, "Si_O_Si_bridges": 38, "oxygens_on_one_Si": 20, "O_O_bonds": 0}, "structure_from_the_learned_potentials": {"cell_angstrom": [10.5, 10.5, 31.0], "elements": "O O Si O Si Si Si O O O O Si O O O O O O O Si O Si O Si O Si Si O O Si O Si O O O O O Si O O Si O Si Si O O Si O O O O Si Si O O O Si O Si O O O O O O O O Si O Si Si O O O O O Hf O O Hf Hf Hf O O Hf O O O O O Hf O O Hf Hf Hf Hf O O O O O Hf O Hf O O O Hf O O O O O O O Hf Hf Hf Hf Hf O Hf Hf O O O O O O Hf O O Hf O O O Hf O O Hf O O O Gd O Gd Gd Gd Gd Gd O O Gd O Gd O O O O Gd O O Gd O Gd O O O O O Gd O O", "tags": "101011100100100101101010100100100100001110111010000001001110011101100010112121111111211222211212121111211221211222221111112121111111211112211111111111111111111111111111111111", "positions_angstrom": [[3.447, 1.419, 10.137], [4.858, 1.587, 7.719], [4.824, 6.657, 9.6], [4.294, 5.002, 6.798], [9.687, 2.095, 12.262], [3.582, 2.217, 11.545], [4.249, 0.005, 13.404], [9.667, 4.363, 6.202], [8.791, 8.791, 8.345], [9.674, 3.103, 13.566], [9.619, 6.216, 7.865], [8.195, 3.984, 6.823], [3.86, 5.63, 10.293], [8.882, 0.385, 5.251], [7.023, 5.058, 6.467], [9.315, 2.734, 10.812], [2.601, 3.229, 5.986], [6.974, 3.472, 13.408], [3.32, 1.213, 12.824], [2.325, 1.642, 6.087], [2.468, 3.307, 11.932], [7.65, 1.052, 6.097], [5.514, 0.5, 14.318], [9.894, 7.629, 8.602], [4.675, 9.781, 12.007], [5.708, 5.776, 7.054], [1.197, 8.036, 6.326], [0.902, 6.574, 11.936], [0.794, 8.129, 7.923], [0.125, 5.529, 6.772], [5.55, 7.667, 10.652], [8.999, 10.402, 8.351], [2.305, 1.253, 7.69], [7.509, 7.684, 19.038], [0.942, 1.291, 5.344], [7.701, 0.554, 7.649], [5.988, 5.991, 8.642], [3.509, 1.893, 8.597], [9.251, 0.225, 9.937], [6.534, 8.351, 13.055], [6.09, 3.947, 12.12], [0.524, 9.231, 5.473], [5.97, 8.865, 11.625], [9.912, 1.417, 16.805], [2.37, 4.676, 14.562], [8.339, 3.732, 8.42], [2.789, 5.399, 15.97], [3.242, 3.494, 8.606], [4.696, 9.592, 7.163], [5.389, 7.23, 6.393], [7.774, 2.646, 6.044], [4.857, 0.524, 6.462], [4.173, 8.086, 7.07], [9.518, 5.146, 10.426], [3.883, 7.493, 8.564], [3.593, 0.827, 5.478], [8.509, 3.939, 10.068], [7.105, 9.762, 10.926], [9.892, 6.395, 11.375], [1.544, 5.079, 7.432], [6.196, 0.616, 5.563], [8.398, 1.005, 12.421], [5.108, 2.728, 11.659], [9.882, 7.56, 10.211], [0.556, 6.672, 5.705], [0.543, 1.271, 12.462], [4.311, 6.052, 15.938], [10.387, 0.167, 5.831], [2.803, 8.039, 6.21], [2.924, 4.26, 7.201], [8.601, 10.207, 11.344], [10.269, 0.291, 7.441], [3.201, 4.544, 21.103], [8.515, 0.788, 22.802], [6.102, 4.497, 23.925], [5.04, 2.76, 22.475], [1.827, 6.243, 24.902], [5.108, 6.33, 22.282], [8.722, 5.683, 16.645], [1.493, 6.331, 21.186], [3.701, 4.463, 19.129], [4.947, 0.787, 19.448], [0.646, 0.91, 21.32], [4.879, 6.3, 19.014], [9.512, 0.994, 24.68], [7.395, 3.131, 16.174], [6.983, 1.006, 19.854], [6.1, 0.996, 23.933], [8.298, 2.744, 25.027], [3.157, 7.995, 24.864], [6.99, 6.249, 23.307], [9.983, 2.838, 20.316], [3.567, 0.81, 18.004], [1.827, 9.74, 24.906], [4.078, 8.026, 23.064], [6.991, 2.746, 23.308], [1.42, 2.828, 21.124], [8.296, 6.239, 25.023], [7.49, 6.281, 21.254], [0.531, 8.14, 21.514], [9.925, 6.295, 20.104], [3.248, 7.949, 21.103], [9.514, 4.495, 24.667], [1.808, 9.17, 19.2], [7.132, 2.661, 18.103], [3.153, 0.992, 24.853], [0.076, 2.737, 23.964], [1.608, 6.434, 16.501], [6.99, 9.746, 23.311], [8.524, 4.656, 22.94], [2.598, 6.263, 23.028], [8.296, 9.74, 25.033], [0.075, 6.242, 23.966], [0.074, 9.74, 23.975], [6.1, 7.996, 23.934], [0.787, 4.49, 25.74], [4.094, 4.504, 22.99], [4.105, 1.012, 23.021], [6.015, 7.525, 20.34], [8.879, 4.509, 20.84], [2.168, 2.103, 17.284], [5.165, 5.171, 12.64], [9.512, 7.995, 24.676], [8.973, 8.009, 20.884], [3.155, 4.496, 24.852], [4.986, 9.143, 19.353], [9.213, 9.797, 20.025], [2.576, 9.735, 23.027], [0.56, 4.604, 21.624], [5.146, 3.026, 18.97], [3.306, 7.941, 18.856], [5.017, 9.759, 22.589], [0.787, 0.995, 25.749], [8.866, 1.196, 20.751], [9.84, 8.32, 17.423], [0.272, 8.47, 14.528], [7.718, 2.856, 21.474], [1.826, 2.742, 24.9], [0.786, 7.989, 25.747], [8.609, 7.967, 22.923], [1.747, 9.759, 21.079], [2.145, 6.192, 19.269], [7.904, 4.238, 19.083], [2.543, 2.723, 22.972], [4.69, 10.149, 16.333], [0.235, 2.763, 16.365], [1.171, 8.926, 16.428], [8.005, 9.702, 17.924], [8.44, 4.703, 14.69], [2.807, 5.462, 12.078], [5.083, 6.859, 13.985], [6.549, 8.679, 16.523], [8.971, 6.336, 12.738], [10.318, 6.267, 17.839], [2.905, 4.207, 17.188], [8.578, 8.068, 13.98], [3.317, 9.625, 14.383], [6.192, 0.81, 17.499], [7.04, 8.94, 21.357], [7.082, 6.407, 14.847], [1.599, 2.602, 13.971], [3.495, 0.792, 20.967], [7.082, 4.184, 10.829], [6.666, 6.578, 17.008], [3.19, 7.337, 13.046], [1.482, 8.621, 12.84], [2.199, 2.972, 19.294], [9.422, 9.155, 12.239], [8.956, 0.588, 15.771], [2.839, 1.735, 15.535], [3.326, 8.587, 17.022], [7.373, 1.61, 14.505], [8.923, 1.514, 18.139], [0.739, 0.527, 17.235]]}, "structure_after_r2SCAN": {"cell_angstrom": [10.5, 10.5, 31.0], "elements": "O O Si O Si Si Si O O O O Si O O O O O O O Si O Si O Si O Si Si O O Si O Si O O O O O Si O O Si O Si Si O O Si O O O O Si Si O O O Si O Si O O O O O O O O Si O Si Si O O O O O Hf O O Hf Hf Hf O O Hf O O O O O Hf O O Hf Hf Hf Hf O O O O O Hf O Hf O O O Hf O O O O O O O Hf Hf Hf Hf Hf O Hf Hf O O O O O O Hf O O Hf O O O Hf O O Hf O O O Gd O Gd Gd Gd Gd Gd O O Gd O Gd O O O O Gd O O Gd O Gd O O O O O Gd O O", "tags": "101011100100100101101010100100100100001110111010000001001110011101100010112121111111211222211212121111211221211222221111112121111111211112211111111111111111111111111111111111", "positions_angstrom": [[3.494, 1.313, 10.09], [4.858, 1.587, 7.719], [4.828, 6.643, 9.589], [4.294, 5.002, 6.798], [9.908, 1.93, 12.098], [3.693, 2.1, 11.482], [4.369, -0.064, 13.38], [9.667, 4.363, 6.202], [8.791, 8.791, 8.345], [9.95, 2.961, 13.381], [9.619, 6.216, 7.865], [8.195, 3.984, 6.823], [3.863, 5.604, 10.253], [8.882, 0.385, 5.251], [7.023, 5.058, 6.467], [9.503, 2.636, 10.686], [2.601, 3.229, 5.986], [7.094, 3.29, 13.339], [3.428, 1.101, 12.762], [2.325, 1.642, 6.087], [2.58, 3.189, 11.849], [7.65, 1.052, 6.097], [5.732, 0.411, 14.15], [9.894, 7.629, 8.602], [4.72, 9.663, 11.989], [5.708, 5.776, 7.054], [1.197, 8.036, 6.326], [0.978, 6.59, 11.767], [0.794, 8.129, 7.923], [0.125, 5.529, 6.772], [5.594, 7.583, 10.683], [8.999, 10.402, 8.351], [2.305, 1.253, 7.69], [8.106, 7.455, 18.752], [0.942, 1.291, 5.344], [7.701, 0.554, 7.649], [5.988, 5.991, 8.642], [3.509, 1.893, 8.597], [9.307, 0.166, 9.932], [6.656, 8.313, 13.035], [6.199, 3.772, 12.058], [0.524, 9.231, 5.473], [6.05, 8.803, 11.612], [10.409, 1.257, 16.652], [2.627, 4.534, 14.403], [8.339, 3.732, 8.42], [3.138, 5.176, 15.81], [3.242, 3.494, 8.606], [4.696, 9.592, 7.163], [5.389, 7.23, 6.393], [7.774, 2.646, 6.044], [4.857, 0.524, 6.462], [4.173, 8.086, 7.07], [9.646, 5.06, 10.389], [3.883, 7.493, 8.564], [3.593, 0.827, 5.478], [8.635, 3.854, 10.03], [7.153, 9.722, 10.894], [9.955, 6.344, 11.302], [1.544, 5.079, 7.432], [6.196, 0.616, 5.563], [8.555, 0.948, 12.352], [5.237, 2.553, 11.561], [9.804, 7.535, 10.199], [0.556, 6.672, 5.705], [0.719, 1.026, 12.298], [4.662, 5.773, 15.78], [10.387, 0.167, 5.831], [2.803, 8.039, 6.21], [2.924, 4.26, 7.201], [8.662, 10.114, 11.324], [10.269, 0.291, 7.441], [3.795, 4.337, 20.836], [9.093, 0.609, 22.483], [6.699, 4.286, 23.592], [5.637, 2.55, 22.171], [2.424, 6.032, 24.569], [5.701, 6.118, 21.982], [9.1, 5.779, 16.162], [2.073, 6.129, 20.921], [4.218, 4.268, 18.873], [5.514, 0.567, 19.166], [1.244, 0.701, 21.021], [5.45, 6.084, 18.779], [10.109, 0.784, 24.346], [7.804, 3.099, 16.068], [7.5, 0.794, 19.628], [6.697, 0.786, 23.599], [8.895, 2.533, 24.693], [3.754, 7.784, 24.53], [7.587, 6.038, 22.974], [10.589, 2.66, 20.057], [4.129, 0.607, 17.734], [2.424, 9.53, 24.572], [4.682, 7.822, 22.749], [7.588, 2.535, 22.974], [1.995, 2.614, 20.88], [8.893, 6.028, 24.689], [8.085, 6.076, 20.955], [1.135, 7.954, 21.213], [10.531, 6.092, 19.879], [3.843, 7.772, 20.815], [10.111, 4.284, 24.334], [2.43, 8.981, 18.906], [7.65, 2.537, 17.931], [3.75, 0.782, 24.52], [0.673, 2.526, 23.63], [2.014, 6.27, 16.328], [7.588, 9.536, 22.977], [9.109, 4.436, 22.627], [3.198, 6.066, 22.718], [8.893, 9.53, 24.7], [0.672, 6.031, 23.633], [0.671, 9.53, 23.642], [6.697, 7.786, 23.601], [1.384, 4.279, 25.406], [4.707, 4.298, 22.679], [4.713, 0.801, 22.711], [6.633, 7.311, 20.033], [9.504, 4.319, 20.559], [2.673, 1.888, 17.093], [5.251, 4.99, 12.523], [10.109, 7.784, 24.342], [9.584, 7.811, 20.583], [3.752, 4.286, 24.518], [5.602, 8.941, 19.016], [9.779, 9.612, 19.786], [3.181, 9.529, 22.715], [1.16, 4.405, 21.371], [5.711, 2.869, 18.712], [3.89, 7.707, 18.618], [5.621, 9.549, 22.282], [1.384, 0.784, 25.416], [9.442, 1.022, 20.414], [10.405, 8.161, 17.267], [0.502, 8.379, 14.399], [8.293, 2.681, 21.127], [2.423, 2.531, 24.567], [1.383, 7.778, 25.414], [9.213, 7.758, 22.599], [2.351, 9.563, 20.776], [2.765, 5.976, 19.036], [8.588, 4.131, 18.756], [3.146, 2.495, 22.67], [5.27, 9.885, 16.149], [0.706, 2.608, 16.21], [1.766, 8.698, 16.142], [8.621, 9.509, 17.656], [8.686, 4.626, 14.322], [2.798, 5.381, 12.032], [5.182, 6.731, 13.794], [7.236, 8.511, 16.131], [9.111, 6.244, 12.695], [10.658, 6.057, 17.551], [3.266, 4.003, 17.022], [8.703, 7.988, 14.08], [3.499, 9.588, 14.439], [6.781, 0.681, 17.213], [7.635, 8.71, 21.056], [7.182, 6.193, 14.609], [1.797, 2.441, 13.902], [4.102, 0.55, 20.682], [7.234, 4.067, 10.829], [7.011, 6.353, 16.742], [3.205, 7.307, 13.002], [1.514, 8.66, 12.587], [2.808, 2.726, 19.093], [9.458, 9.066, 12.241], [9.397, 0.469, 15.648], [3.3, 1.733, 15.342], [3.99, 8.227, 16.767], [7.635, 1.48, 14.498], [9.455, 1.37, 18.019], [1.234, 0.344, 17.021]]}, "run_times": ["melt and quench of 2 cells with the learned potential PET-MAD, 64 runs (174 atoms): 2,160 to 6,438 s each on 4 vCPUs (AMD EPYC, Intel Xeon).", "r²SCAN relaxation in VASP, 128 runs (174 atoms): 1,332 to 7,507 s each on 16 vCPUs (AMD EPYC, Intel Xeon).", "HSE06 single point in VASP, 4 runs (174 atoms): 1,498 to 1,744 s each on 16 vCPUs (AMD EPYC)."]}